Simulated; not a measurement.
{"formula": "LaRu4P12", "space_group": "Im-3", "property": "relaxed structure and ground state", "method": {"name": "PBE+D3", "program": "dft", "in_general": "The crystal is relaxed with density functional theory in a plane-wave PAW code, using PBE+D3, with spin. That is PBE, a GGA functional, with the D3(BJ) correction for dispersion forces. DFT starts from a learned potential's guess (PET-MAD or PET-OMat) where that lies near the starting structure, and from the starting structure too where the guess goes far. A few collinear magnetic orders are tried wherever a moment survives, and the relaxation keeps the starting symmetry unless such an order lowers it. All this is at 0 K, for perfectly ordered crystals, without zero-point energy, spin–orbit coupling or a Hubbard U."}, "structure": {"cell": {"a": 8.024}, "sites": [["La", "2a", 0, 0, 0], ["Ru", "8c", 0.25, 0.25, 0.25], ["P", "24g", 0, 0.1444, 0.3583]], "relaxed_in": "PBE+D3", "starting_structure": "a calculated one from the Materials Project", "before_relaxation": {"space_group": "Im-3", "cell": {"a": 8.08}, "sites": [["La", "2a", 0, 0, 0], ["Ru", "8c", 0.25, 0.25, 0.25], ["P", "24g", 0, 0.1437, 0.3586]]}}, "values": {"volume_Å3_per_atom": 15.19, "density_g_per_cm3": 5.88, "formation_energy_eV_per_atom": -0.792, "band_gap_eV": 0.0, "magnetic_order": "none"}, "notes_on_the_results": {"notes": ["Relaxed LaRu₄P₁₂: space group Im-3, 17 atoms in the primitive cell, 15.19 Å³ per atom, 5.88 g/cm³", "Neighbours: La has 12 P at 3.10 Å and 8 Ru at 3.47 Å. Ru has 6 P at 2.34 Å and 2 La at 3.47 Å [RuP₆ octahedron, angles 82 to 98°]. P has 2 P at 2.27 and 2.32 Å, 2 Ru at 2.34 Å and 1 La at 3.10 Å.", "Formation energy: −0.792 eV per atom, from double hcp La (space group P6_3/mmc), hcp Ru (space group P6_3/mmc) and black P (space group Cmce; measured enthalpies usually start from red P or else from white P, which lies higher).", "Magnetism: no moments survive from a start with parallel spins.", "Band gap (PBE+D3): none, so it is a metal. The density of states at the Fermi level, averaged over about 0.1 eV, is 0.27 per eV per atom."]}, "run_times": {"this_calculation": ["PBE+D3 single point, 4 runs (17 atoms): from 6 s (32 k-points, spin-polarised) to 10 s (5×5×5 k-mesh, spin-polarised, light settings) on 4 vCPUs, summing to 33 s.", "PBE+D3 relaxation (17 atoms, 6×6×6 k-mesh, 5 steps): 6 s on 16 vCPUs (AMD EPYC).", "PBE+D3 single point with band energies (17 atoms, 6×6×6 k-mesh, bands at 57 k-points): 11 s on 4 vCPUs (AMD EPYC).", "s-dftd3, D3 dispersion energies at several volumes (17 atoms): 1 s on 4 vCPUs (Intel Xeon).", "Together these used 4.6 vCPU-minutes."]}}